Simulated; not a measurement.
{"material": "amorphous Si₀.₆Al₀.₄O₀.₇₂N₀.₇₂ on GaAs", "family": "amorphous insulators on silicon, germanium and other cubic channels", "design": {"channel": "GaAs", "host": "Si", "guest": "Al", "share": 0.4, "nitrogen": 0.5}, "what": "band alignment of amorphous Si₀.₆Al₀.₄O₀.₇₂N₀.₇₂ and GaAs(001), as the mean of 10 stacks", "method": "A stack is periodic, with two abrupt interfaces on GaAs(001), and has no native oxide, interlayer, hydrogen or fixed charge. Both of the channel's faces end in Ga. The insulator has just enough extra anions to take the electrons of the faces' cut bonds. The insulator was melted and quenched between the faces by the learned potential PET-MAD, with every mass set to 25 u, under restraints that keep the channel whole, its back bonds free of anions, the anions apart and the film unpolarised. Then r²SCAN relaxed it for up to about eight steps at one k-point, with the channel's inner planes held, and lined up the two sides by the potentials at their atoms. The insulator's edges are medians over 6 cells of the glass alone, which PET-MAD quenched and r²SCAN relaxed. They are from PBE0 with 1/ε∞ of exact exchange, in one snapshot of PET-MAD's zero-point and 300 K vibrations. The channel's edges are HSE06's at r²SCAN's lattice, with the valence edge raised as spin–orbit coupling raises r²SCAN's. The code is our DFT code, but for the channel's lattice and spin–orbit shift and the glass's ε∞, which are VASP's. The optical permittivity is from r²SCAN in VASP.", "check_against_measurements": {"summary": "This method failed its check, against internal photoemission from one group on 12 channels and photoemission from seven groups on silicon. Between channels, a change in the insulator's conduction edge over the channel's valence edge was 0.68 eV off (root mean square), where 0.5 was allowed and predicting no change gives 0.70. A change of insulator was 0.69 eV off for electrons, against 0.64, and 0.87 for holes, against 0.92. Without silica, both were about twice as far off as predicting no change. Against internal photoemission, the conduction edges of insulators other than silica lay 0.5 eV too low on silicon, on average, and 0.5 eV too high on germanium. Barriers for holes were 0.7 eV too high on average, and Al₂O₃'s and HfO₂'s on silicon 0.9 to 2.3 eV too high. Nine of the alloy channels weren't compared, SiGe among them. The channel's gap, which the barrier for electrons subtracts, is unchecked, as are the density, the permittivity and the bonds.", "properties": {}}, "caveats": ["The potential feels no long-range field, and it sets where the ions near the interface end up, and so the interface's dipole. Melting eight pairs again in r²SCAN moved their mean barriers by up to 0.7 eV, and the standard errors leave that out.", "A stack has a gap if r²SCAN gives it over 0.3 eV at its one k-point. The others are averaged in, and the mean is unsound if they are the majority.", "By our own rule, a cell is partly crystallised if its cations' strongest Bragg peak is over half a perfect crystal's. Glassy ones have 0.15 to 0.4 of it, and some lie between.", "The hybrid's gaps of these glasses can miss those of real films by about 2 eV either way. Silica's is 9.9 eV against a measured 8.9 (Afanas'ev and Stesmans, 2000)."], "percent_of_stacks_with_a_gap": 80.0, "channel_gap_ev": 1.231, "values": {"electron_barrier_ev": 2.521, "hole_barrier_ev": 2.083, "insulator_gap_ev": 5.836, "density_g_cm3": 2.559, "optical_permittivity": 2.982}, "standard_errors_of_sampling": {"electron_barrier_ev": 0.172, "hole_barrier_ev": 0.105, "insulator_gap_ev": 0.149, "density_g_cm3": 0.027, "optical_permittivity": 0.025}, "standard_deviation_between_stacks_ev": 0.305, "with_the_glass_edges_from": {"r2scan": {"electron_barrier_ev": 1.833, "hole_barrier_ev": 0.598}, "hse06": {"electron_barrier_ev": 2.057, "hole_barrier_ev": 1.276}, "dielectric_dependent_pbe0_at_rest": {"electron_barrier_ev": 2.693, "hole_barrier_ev": 2.139}}, "partly_crystallised_but_counted_with_the_rest": {"stacks": "0 of 10", "cells_of_the_glass": "0 of 6"}, "definitions": "The barrier for holes is the channel's valence edge less the insulator's, and that for electrons is the insulator's conduction edge less the channel's. By our own rule, the glass's valence edge passes over one filled level for every 20 anions, which in oxides usually puts it 0.2 to 0.7 eV under the highest, and with nitrogen can put it further. Its conduction edge passes over up to as many empty levels that are spread over fewer than ten atoms.", "run_times": ["r²SCAN and HSE06 on the channel's crystal in our DFT code (8 atoms): 46 s on 16 vCPUs (Intel Xeon).", "melt, quench and vibrations of the glass with PET-MAD, 6 runs (122 atoms): 2,355 to 3,455 s each on 4 vCPUs (AMD EPYC).", "r²SCAN relaxation of the glass in our DFT code, 6 runs (122 atoms): 114 to 512 s each on 16 vCPUs (AMD EPYC, Intel Xeon).", "levels of the glass in our DFT code, once with HSE06 and twice with dielectric-dependent PBE0, 6 runs (122 atoms): 150 to 488 s each on 16 vCPUs (AMD EPYC, Intel Xeon).", "melt and quench of the insulator on the channel with PET-MAD, 10 runs (261 atoms): 711 to 1,678 s each on 16 vCPUs (AMD EPYC, Intel Xeon).", "r²SCAN relaxation of the stack in our DFT code, 10 runs (261 atoms): 189 to 531 s each on 16 vCPUs (AMD EPYC, Intel Xeon)."]}